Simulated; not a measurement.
{"formula": "FrK2Ho(PO4)2", "space_group": "P-3m1", "property": "band gap", "method": {"name": "HSE06, without phonons or spin–orbit coupling, but for the values that name the coupling", "program": "our DFT code"}, "notes": ["Real 4f levels can lie within the gap, and absorb light below it.", "The remaining notes are on the crystal's structure and ground state.", "Nearly all the compounds of Fr from which the hull is built are copies of like elements' compounds, so a missing competing phase is likelier than usual.", "Ho is calculated as trivalent, with its 4f electrons held in the core, so their moment and levels are left out. Its PAW file is pslibrary's, regenerated with an added f projector that was set by agreement with VASP.", "The ground state's values with spin–orbit coupling are our DFT code's without it, plus the changes that VASP finds in r²SCAN, since our DFT code can't add it with our PAW files that hold 4f electrons in the core."], "structure": {"cell": {"a": 5.659, "c": 8.051}, "sites": [["Fr", "1a", 0, 0, 0], ["K", "2d", "1/3", "2/3", 0.251], ["Ho", "1b", 0, 0, 0.5], ["P", "2d", "1/3", "2/3", 0.7276], ["O", "2d", "1/3", "2/3", 0.9156], ["O", "6i", 0.1851, 0.8149, 0.6597]], "relaxed_in": "r²SCAN", "starting_structure": "a guess, made by putting other elements into another crystal's structure, with its cell estimated from like compounds, by learned potentials and a fit to DFT's volumes"}, "values": {"band_gap_eV": 6.6, "gap_type": "indirect", "valence_top_at": "A", "conduction_bottom_at": "Γ", "least_direct_gap_eV": 6.74, "least_direct_gap_at": "Γ", "band_gap_with_spin_orbit_eV": 6.58, "least_direct_gap_with_spin_orbit_eV": 6.7}, "ground_state": {"method": "r²SCAN", "program": "our DFT code", "energy_above_hull_meV_per_atom": 0, "band_gap_eV": 5.62, "band_gap_with_spin_orbit_eV": 5.6, "magnetic_order_without_4f_moments": "none"}, "notes_on_the_results": {"notes": ["The gap with spin–orbit coupling is HSE06's, less the 0.02 eV that the coupling takes from the gap in VASP's r²SCAN on this structure. That is only an estimate. The least direct gap with it is estimated in the same way. The coupling can't be added in our DFT code, since our PAW files with 4f electrons in the core are only scalar-relativistic."], "on_the_method": {"known_error": "In our tests on 19 crystals other than halides to which it gave over 6 eV, HSE06 missed the measured gap, mostly an edge of absorption, by 0.65 eV on average, and was usually too narrow."}}, "run_times": {"this_property": ["Our DFT code, HSE06 single point with band energies (14 atoms, 36 k-points, bands at 3 k-points): 1.7 min on 16 vCPUs (Intel Xeon)."]}}